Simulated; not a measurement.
{"formula": "Ag2Ga2SeS3", "space_group": "C2", "property": "band gap under pressure", "method": {"name": "r²SCAN, from cells of slightly less and more volume with the shape and atoms relaxed, at 0 K", "program": "dft", "known_error": "In our tests of r²SCAN on nine mostly stiff crystals without moments, the gap's dE/d ln V was on average 1.0 eV from the measured one and its dE/dP 7 meV per GPa, though a soft crystal's error per GPa can be many times that."}, "notes": ["The remaining notes are on the crystal's structure and ground state.", "r²SCAN puts Cu's and Ag's filled d levels too high, so such a compound's gap is typically 0.6 to 1.1 eV too narrow, and can close."], "values": {"gap_slope_with_pressure_meV_per_GPa": 49.0, "gap_slope_with_log_volume_eV": -3.18, "least_direct_gap_slope_with_log_volume_eV": -3.18, "hydrostatic_bulk_modulus_GPa": 64.9}, "structure": {"cell": {"a": 11.988, "b": 5.764, "c": 5.876, "beta": 118.56}, "sites": [["Ag", "4c", 0.1349, 0, 0.871], ["Ga", "4c", 0.1261, 0.4826, 0.3805], ["Se", "2a", 0, 0.7102, 0], ["S", "2b", 0, 0.2735, 0.5], ["S", "4c", 0.2489, 0.2325, 0.2919]], "relaxed_in": "r²SCAN", "starting_structure": "a calculated one from the Materials Project"}, "ground_state": {"method": "r²SCAN", "program": "dft", "energy_above_hull_meV_per_atom": 3, "band_gap_eV": 1.39, "magnetic_order": "none"}, "notes_on_the_results": {"notes": ["With 2% less and more volume (steps of 0.02 in ln V), and the shape and atoms relaxed, the pressure changes by +1.36 and −1.24 GPa, which is a bulk modulus of 64.9 GPa. Each 1% of volume changes a by 0.38%, b by 0.33% and c by 0.24%, and the angles too.", "The r²SCAN gap changes by +65 meV when squeezed and by −62 meV when stretched, so dE/d ln V is −3.18 eV and dE/dP is 49.0 meV per GPa.", "The gap stays direct, so the least direct gap has nearly the same slope."]}, "run_times": {"this_property": ["r²SCAN relaxation in a fixed cell, 7 runs (8 atoms, 245 k-points): from 17 s (3 steps) to 96 s (5 steps) on 16 vCPUs, summing to 5.0 min.", "r²SCAN single point with band energies, 3 runs (8 atoms, 60 k-points, bands at 64 k-points): 12 to 34 s each on 4 vCPUs (AMD EPYC), summing to 79 s.", "Together these used 85 vCPU-minutes."]}}